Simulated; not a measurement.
{"formula": "MgNi4Rh", "space_group": "F-43m", "property": "magnetic ground state among collinear orders", "method": {"name": "r²SCAN", "program": "dft", "known_error": "On metals of V to Ni other than oxides and halides in our tests, it told rightly whether a magnet has a net moment or is an antiferromagnet in 82 of 96, made strong magnets' net moments 14% too large on average, and gave moments to 13 of 22 that have no magnetic order. Its competing phases and elements may have used any of our builds. Put on one zero, their energies agreed within 0.13 meV per atom in nine of ten, but about one magnetic run in fifty ended in another state."}, "notes": ["The moments are spins alone, and a site's is that within a sphere whose radius is about 0.4 of its atom's shortest bond.", "Moments that are too large can reverse the polarisation's sign, as they do in iron.", "In our tests r²SCAN made most magnetic metals' net moments too large, a few by over half. A weak moment can be several times too large, and even a large one may not be real."], "caution": "Some of these results are doubtful; see the notes after them.", "structure": {"cell": {"a": 6.64}, "sites": [["Mg", "4a", 0, 0, 0], ["Ni", "16e", 0.6246, 0.6246, 0.6246], ["Rh", "4c", 0.25, 0.25, 0.25]], "relaxed_in": "r²SCAN", "starting_structure": "a calculated one from the Alexandria database"}, "values": {"magnetic_order": "ferromagnetic", "kind_of_order_is_decided_in_this_method": true, "net_moment_μB_per_formula_unit": 3.2, "magnetisation_T": 0.51, "site_moments_μB": {"Mg": -0.03, "Ni": 0.7, "Rh": 0.71}, "spin_polarisation_at_fermi_level_percent": -74, "list_of_orders": [{"order": "parallel spins", "energy_meV_per_magnetic_atom": 0}, {"order": "spins opposed in 1/4 of the Ni–Ni pairs at 2.35 Å and 1/4 of the Ni–Rh pairs at 2.75 Å (0.5 μB on Ni and 0.5 μB on Rh)", "energy_meV_per_magnetic_atom": 29}, {"order": "spins opposed in 1/3 of the Ni–Ni pairs at 2.35 Å (0.5 μB on Ni and no moment on Rh)", "energy_meV_per_magnetic_atom": 35}]}, "ground_state": {"method": "r²SCAN", "program": "dft", "energy_above_hull_meV_per_atom": 111}, "notes_on_the_results": {"notes": ["By their coarse meshes of k-points, the list's energies can be several meV off.", "The polarisation is averaged over about 0.1 eV, and is negative since it favours the minority spin.", "This is the lowest state found from 11 collinear starts. The list's distances and energies, per Ni or Rh atom, are from rougher runs with fewer k-points, on the structure relaxed from parallel spins. With the two compared states relaxed and with the full k-points, the best other state lies 27 meV per Ni or Rh atom higher. The list leaves out further states, from +40 up.", "The ground state leaves out spin–orbit coupling, which is strong on Rh, and can change or remove the moments, and with them the order and any gap."]}}